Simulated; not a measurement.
{"formula": "Sr3CaCu2O6", "space_group": "Cm", "property": "piezoelectric response", "method": {"name": "r²SCAN, from the Berry phases and stresses of strained cells, the Born charges and the vibrations at Γ, at 0 K, with those charges from Berry phases, and with the electronic permittivity in HSE06, in its magnetic order and averaged over that order's domains", "program": "dft", "known_error": "In our tests of r²SCAN on three crystals like wurtzite, d₃₃ was 2 to 20% from the measured one, and a soft crystal's coefficients, or those whose electrons' and atoms' parts largely cancel, can be much further off; none of those tests was on a magnet."}, "notes": ["Perturbation theory here doesn't take r²SCAN with spin, so the electronic permittivity, on which k² and g rest in part, is HSE06's. In our tests HSE06's electronic permittivity was 5% below the measured one in MnO, and 7 to 25% below PBEsol+U's in four oxides.", "The coefficients are the independent ones of one structural domain, in Voigt's notation, with x along a and y in the plane of a and b. e is for a held strain, and d for a free crystal. Both change sign in the inverted crystal.", "The remaining notes are on the crystal's structure and ground state.", "r²SCAN can choose the wrong magnetic order, or give one to a crystal that really has none."], "caution": "The crystal's structure or ground state is in some doubt; see the notes after the results.", "structure": {"cell": {"a": 12.984, "b": 3.881, "c": 6.897, "beta": 105.38}, "sites": [["Sr", "2a", 0, 0, 0], ["Sr", "2a", 0.002, 0, 0.4969], ["Sr", "2a", 0.2964, 0, 0.6463], ["Ca", "2a", 0.2959, 0, 0.1459], ["Cu", "2a", 0.649, 0, 0.3141], ["Cu", "2a", 0.6499, 0, 0.8316], ["O", "2a", 0.1521, 0, 0.3156], ["O", "2a", 0.1526, 0, 0.8334], ["O", "2a", 0.4906, 0, 0.2435], ["O", "2a", 0.4941, 0, 0.7446], ["O", "2a", 0.8041, 0, 0.3887], ["O", "2a", 0.804, 0, 0.9119]], "relaxed_in": "r²SCAN", "starting_structure": "a calculated one from the Materials Project"}, "values": {"largest_longitudinal_e_C_per_m2": 0.2, "largest_longitudinal_d_pC_per_N": 0.9, "largest_shear_d_pC_per_N": 1.9, "size_of_hydrostatic_d_pC_per_N": 0.5, "largest_longitudinal_g_mV_m_per_N": 9.9, "largest_thickness_coupling_k2_percent": 0.2, "largest_shear_thickness_coupling_k2_percent": 0.2, "largest_clamped_film_e31f_C_per_m2": 0.24, "largest_harvesting_figure_GPa": 0.51, "e_C_per_m2": {"e11": -0.18, "e12": -0.11, "e13": 0.04, "e15": -0.06, "e24": 0.04, "e26": 0.15, "e31": -0.04, "e32": -0.04, "e33": -0.01, "e35": -0.02}, "d_pC_per_N": {"d11": -0.8, "d12": -0.3, "d13": 0.6, "d15": -0.8, "d24": 0.5, "d26": 1.8, "d31": -0.1, "d32": -0.1, "d33": 0.0, "d35": -0.4}, "elastic_constants_GPa": {"C11": 220, "C12": 92.1, "C13": 61.6, "C22": 226, "C23": 53.3, "C33": 168, "C44": 51.5, "C55": 53.1, "C66": 82.2, "C15": 19.6, "C25": 11.5, "C35": -4.3, "C46": 9.3}}, "ground_state": {"method": "r²SCAN", "program": "dft", "energy_above_hull_meV_per_atom": 11, "magnetic_order": "antiferromagnetic"}, "notes_on_the_results": {"notes": ["The longitudinal e is largest in size along (x, y, z) = (0.97, 0.00, 0.26), at −0.20 C/m². Of that, +0.01 comes from the electrons with the atoms held, and −0.21 from the atoms' shifts.", "A plate's most nearly longitudinal thickness vibration has a coupling k² of up to 0.2%, with the plate's normal along (x, y, z) = (0.97, 0.00, 0.25). Along it, the static permittivity with the cell held is 10.5, and the stiffness against stretching is 231 GPa. A shear thickness vibration's k² is up to 0.2%, with the normal along b. Its motion is along (x, y, z) = (0.96, 0.00, 0.27), with an e of 0.16 C/m² in size and a stiffness at zero field of 84.8 GPa. The static permittivity along that normal is 13.6.", "In a film that its substrate holds in the plane, the transverse coefficient e₃₁,f, which is the charge on its faces for a stretch in the plane, is up to 0.24 C/m² in size, with the film's normal along (x, y, z) = (0.60, 0.78, 0.15). With that normal, e₃₁,f is −0.24 C/m² for a stretch along (x, y, z) = (0.76, −0.62, 0.21), against +0.03 for one across that. Of the −0.24, +0.03 comes from the electrons with the atoms held, and −0.27 from the atoms' shifts, to which the vibration at 311 cm⁻¹ (91% O, by kinetic energy) gives −0.25. The harvesting figure e₃₁,f²/ε is up to 0.51 GPa, with the normal along (x, y, z) = (0.61, 0.77, 0.16), where the film's relative permittivity is 12.4.", "In size, the largest longitudinal d is 0.9 pC/N, along (x, y, z) = (0.97, 0.00, 0.25). The largest voltage coefficient g of a plate with electrodes on its faces, which is d over the free crystal's permittivity, both along its normal, is 9.9 mV m/N, along (x, y, z) = (0.97, 0.00, 0.25). The largest shear coefficient of any cut is 1.9 pC/N in size, with the field along b, and the shear in a plane that contains the field. The hydrostatic coefficient, which is the polarisation that an equal pressure on all sides gives, is 0.5 pC/N in size.", "For comparison, the crystal was relaxed again and calculated wholly in PBEsol, with a U of 7 eV on Cu. Its volume there is 1.4% smaller. Its gap on the k-mesh is then 1.20 eV. That gives a largest longitudinal e of 0.20 C/m² and d of 0.9 pC/N. That relaxation, and any run in PBEsol with phonons or Berry phases, count in this record's times, but not in its values.", "The remaining notes are on the crystal's structure and ground state.", "Without a U, the gap in r²SCAN of a compound with moments on an open d shell can be several times too narrow."]}, "run_times": {"this_property": ["r²SCAN finite-difference Γ-point phonons with their ground state (24 atoms, 80 k-points, spin-polarised): 39 min on 16 vCPUs (Intel Xeon).", "r²SCAN single point with Berry-phase polarisation, 86 runs (24 atoms, spin-polarised): from 37 s (5×5×5 k-mesh) to 3.5 min (180 k-points) on 16 vCPUs, summing to 2.4 h.", "HSE06 single point (24 atoms, 36 k-points, spin-polarised): 2.9 min on 16 vCPUs (Intel Xeon).", "HSE06 DFPT permittivity and Born charges with their ground state (24 atoms, 36 k-points, further k-points of its own for the field's response, spin-polarised): 20 min on 32 vCPUs (Intel Xeon).", "PBEsol+U single point, 3 runs (24 atoms, spin-polarised): from 14 s (36 k-points) to 50 s (120 k-points) on 16 vCPUs (AMD EPYC), summing to 80 s.", "PBEsol+U single point, 2 runs (24 atoms, 18 k-points, spin-polarised, light settings): 12 to 17 s each on 4 vCPUs (AMD EPYC).", "PBEsol+U search for the lowest filling of the orbitals, 2 runs (24 atoms, 12 k-points, spin-polarised, light settings): 17 to 23 s each on 4 vCPUs (AMD EPYC).", "PBEsol+U relaxation (24 atoms, 36 k-points, spin-polarised, 5 steps): 28 s on 16 vCPUs (AMD EPYC).", "PBEsol+U single point with band energies, 3 runs (24 atoms, 120 k-points, spin-polarised): from 43 s (bands at 30 k-points) to 90 s (bands at 141 k-points) on 16 vCPUs (AMD EPYC), summing to 3.4 min.", "PBEsol+U DFPT Γ-point phonons, permittivity and Born charges with their ground state (24 atoms, 80 k-points, further k-points of its own for the field's response, spin-polarised): 12 min on 16 vCPUs (Intel Xeon).", "PBEsol+U single point with Berry-phase polarisation, 13 runs (24 atoms, 5×5×5 k-mesh, spin-polarised): 22 to 77 s each on 16 vCPUs, summing to 11 min.", "Together these used 68 vCPU-hours."]}}